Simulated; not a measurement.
{"formula": "SrTaIr2Al", "space_group": "I-4m2", "property": "orbital make-up of the electronic states", "method": {"name": "r²SCAN, with Löwdin's projections of the states", "program": "our DFT code", "known_error": "In our tests on 61 crystals, our DFT code and VASP agreed within 0.05 eV on a centre and 1 point on a share nine times in ten, but another choice of orbitals often changes a share by 10 to 60% of itself, and typically moves a centre by 0.1 eV, or by 0.3 for an early metal's d and 0.7 for a metal's p."}, "notes": ["Our DFT code projects the states on free atoms' orbitals, made orthogonal by Löwdin's method, and our own script averages over energy, so counts and shares are approximate.", "A shell's centre is the mean energy of the middle 80% of its filled states, over all its element's atoms, and its marks are the means around their 10% and 90% points. Its count includes its share of the bonds, so a formally empty shell has one too.", "Energies are from the Fermi level, and states are counted down to −12 eV, or −17 for Ta 5d and Al 3p. A shell may have gaps between its marks, so its centre is a mean and needn't be a level. Weight in a distant band can pull a mark far out, and the centre too.", "Densities of states are of both spins, and are converged to about 5%, except beside narrow peaks and in dips. Those at the Fermi level are averaged over about 0.1 eV, so beside a steep edge they take in its tail.", "The rest of the states lies in shells that aren't named, such as most elements' outer s, or in no orbital, as between the atoms. Most metals' empty p shells aren't projected on, so their neighbours' counts and shares take in part of that weight.", "The empty d shell of Sr is projected on for the shares, and not for the counts.", "The d shell of Sr is wide enough to take in part of the neighbours' states, so its weight at the Fermi level can be too high.", "These states are calculated without spin–orbit coupling, which would split Ir 5d and Ta 5d."], "values": {"filled_shells": {"Ta 5d": {"electrons_per_atom": 3.9, "centre_eV": -3.09, "lower_mark_eV": -5.1, "upper_mark_eV": -0.6}, "Ir 5d": {"electrons_per_atom": 8.1, "centre_eV": -3.31, "lower_mark_eV": -4.6, "upper_mark_eV": -2.0}, "Al 3p": {"electrons_per_atom": 2.2, "centre_eV": -3.77, "lower_mark_eV": -5.9, "upper_mark_eV": -0.8}}, "states_at_the_fermi_level_per_eV_per_atom": 0.67, "mean_states_per_eV_per_atom_in_ranges_from_the_fermi_level": {"−1.5 to 0 eV": 0.43, "−0.3 to 0 eV": 0.48, "0 to 0.3 eV": 0.99, "0 to 1.5 eV": 0.63}, "shares_at_the_fermi_level_percent": {"Ta 5d": 27, "Ir 5d": 23, "Al 3p": 16, "Sr 4d": 13, "the rest": 21}, "states_at_the_fermi_level_per_eV_per_atom_of_its_element": {"Sr 4d": 0.43, "Ta 5d": 0.9, "Ir 5d": 0.39, "Al 3p": 0.54}}, "structure": {"cell": {"a": 4.231, "c": 11.214}, "sites": [["Sr", "2a", 0, 0, 0], ["Ta", "2c", 0, 0.5, 0.25], ["Ir", "4e", 0, 0, 0.3801], ["Al", "2d", 0, 0.5, 0.75]], "relaxed_in": "r²SCAN", "starting_structure": "a calculated one from the Alexandria database"}, "ground_state": {"method": "r²SCAN", "program": "our DFT code", "energy_above_hull_meV_per_atom": 53, "magnetic_order": "none"}, "notes_on_the_results": {"notes": ["Within 1.5 eV of the Fermi level the density of states, per eV and atom and averaged over about 0.1 eV, is highest (1.24) at +0.30 eV. It stays above half of that from −0.03 to +0.47 eV. Within 1.5 eV of the Fermi level it is lowest (0.32) at −0.85 eV."]}, "run_times": {"this_property": ["Our DFT code, r²SCAN single point with density of states, 2 runs (5 atoms, 9×9×9 k-mesh, 17×17×17 k-mesh for the density of states): 87 s to 2.0 min each on 4 vCPUs (Intel Xeon).", "Of these, the runs added for the analysis of the shells (methods run: r²SCAN) used 8.1 vCPU-minutes.", "Of these, the runs added for the analysis of the Fermi level (methods run: r²SCAN) used 5.8 vCPU-minutes.", "A calculation may also rest on runs that weren't added for it."]}}